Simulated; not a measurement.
{"formula": "CaSiN2", "space_group": "I-42d", "property": "large polarons", "method": {"name": "r²SCAN, by Fröhlich's model and Feynman's solution of it, from the band masses, the Born charges and the vibrations at Γ", "program": "dft", "known_error": "In our tests on six simple semiconductors and halides, the electrons' coupling lay within 20% of the value that follows from measurements in five (listed by Devreese, arXiv:cond-mat/0004497) and was half of it in CuCl (whose measured phonon we took from memory), and holes, edges of d or f bands and compounds of Pb, Bi or Po weren't tested."}, "notes": ["Masses are in electron masses, at the polar phonons' energy from each band edge, and α is the Fröhlich coupling. The model leaves out short-range forces, which can trap a carrier whatever its α.", "Here k is in the reciprocal vectors of the cell that is given.", "The remaining notes are on the crystal's structure and ground state.", "The gap in r²SCAN is typically 20 to 30% too narrow, by our tests."], "values": {"electron_frohlich_coupling": 2.55, "electron_polaron_binding_meV": 182, "electron_polaron_mass_m_e": 2.9, "hole_frohlich_coupling": 2.78, "hole_polaron_binding_meV": 194, "hole_polaron_mass_m_e": null, "mean_longitudinal_polar_phonon_meV": 69}, "structure": {"cell": {"a": 5.23, "c": 7.008}, "sites": [["Ca", "4a", 0, 0, 0], ["Si", "4b", 0, 0, 0.5], ["N", "8d", 0.3534, 0.25, 0.125]], "relaxed_in": "r²SCAN", "starting_structure": "a calculated one from the Open Quantum Materials Database"}, "ground_state": {"method": "r²SCAN", "program": "dft", "energy_above_hull_meV_per_atom": 17, "magnetic_order": "none"}, "notes_on_the_results": {"notes": ["ε∞ is 4.64 and ε₀ is 14.4, and 1/ε∞ − 1/ε₀, as a mean over directions, is 0.143. The longitudinal polar modes that screen most lie between 29 and 126 meV. One mean stands for them only roughly.", "Electrons, at a point near k = (0.29, 0.29, 0.53): the conductivity mass is 1.7, and α uses ⟨√m⟩² = 1.5. Summed over the polar modes, α is 2.55, and with a mean phonon of 69 meV the length √(ħ/2mω) is 6.1 Å. The polaron is bound by 182 meV, and its mass is 2.9.", "Holes, at the zone-boundary point k = (0, 0, 1): the conductivity mass is 1.6, and α uses ⟨√m⟩² = 1.6, over 2 bands. Summed over the polar modes, α is 2.78, and with a mean phonon of 67 meV the length √(ħ/2mω) is 5.9 Å. That is only a few atomic spacings, so the model's values are rough, and the carrier may well trap itself and hop. The polaron is bound by 194 meV, and its mass is 2.9. The bands' mixing, which is left out, would make the polaron heavier. By direction and band, the masses run from about 0.66 to 6.2 or more, so one mass stands for them only roughly. Another valley at a point near k = (0.21, 0.21, 0.11), 0.08 eV further from the gap, is left out. By another interpolation of the bands, summed over the whole zone with any other valleys, the conductivity mass is about 1.7 instead, so the polaron's mass counts as no value.", "Each band within 0.12 eV of an edge is calculated out to 0.4 Å⁻¹ from it, and interpolated smoothly between the calculated directions. The conductivity mass is from the carriers' mean squared speed in those bands, by Boltzmann's weights. Their kT is set to two fifths of the phonons' energy, so that a parabolic band's current would be carried at that energy.", "For the coupling and the range of masses, a band is taken as a parabola in each direction, which understates α and the polaron's mass where it flattens further out. Where it doesn't reach the phonons' energy, the parabola is fitted where it comes nearest to that, and is rough. In the coupling, a split-off band counts by its Boltzmann factor at 300 K, or is left out if it's over 0.04 eV away and flat in some direction. A polaron's mass is the conductivity mass times the factor that Feynman's whole solution gives for the ellipsoid that best fits its band.", "The remaining notes are on the crystal's structure and ground state.", "The crystal lies 17 meV per atom above another structure of this formula, one from our own calculations in space group P2_12_12_1."]}, "run_times": {"this_property": ["r²SCAN DFPT Γ-point phonons, permittivity and Born charges with their ground state (8 atoms, 5×5×5 k-mesh, further k-points of its own for the field's response): 36 s on 4 vCPUs (Intel Xeon).", "r²SCAN single point with band energies, 6 runs (8 atoms, 5×5×5 k-mesh): from 5 s (bands at 7 k-points) to 16 s (bands at 190 k-points) on 4 vCPUs (Intel Xeon), summing to 60 s.", "r²SCAN single point with band energies, 3 runs (8 atoms, 5×5×5 k-mesh): from 5 s to 12 s (both of those: bands at 15 k-points) on 4 vCPUs (Intel Xeon), summing to 24 s.", "Together these used 8.0 vCPU-minutes."]}}